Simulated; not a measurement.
{"formula": "Ti6CoNi2", "space_group": "Amm2", "property": "orbital make-up of the electronic states", "method": {"name": "r²SCAN, with Löwdin's projections of the states", "program": "our DFT code", "known_error": "In our tests on 61 crystals, our DFT code and VASP agreed within 0.05 eV on a centre and 1 point on a share nine times in ten, but another choice of orbitals often changes a share by 10 to 60% of itself, and typically moves a centre by 0.1 eV, or by 0.3 for an early metal's d and 0.7 for a metal's p."}, "notes": ["Our DFT code projects the states on free atoms' orbitals, made orthogonal by Löwdin's method, and our own script averages over energy, so counts and shares are approximate.", "A shell's centre is the mean energy of the middle 80% of its filled states, over all its element's atoms, and its marks are the means around their 10% and 90% points. Its count includes its share of the bonds, so a formally empty shell has one too.", "Energies are from the Fermi level, and states are counted down to −12 eV, or −17 for Ti 3d. A shell may have gaps between its marks, so its centre is a mean and needn't be a level. Weight in a distant band can pull a mark far out, and the centre too.", "Densities of states are of both spins, and are converged to about 5%, except beside narrow peaks and in dips. Those at the Fermi level are averaged over about 0.1 eV, so beside a steep edge they take in its tail.", "The rest of the states lies in shells that aren't named, such as most elements' outer s, or in no orbital, as between the atoms. Most metals' empty p shells aren't projected on, so their neighbours' counts and shares take in part of that weight.", "The remaining notes are on the crystal's structure and ground state.", "r²SCAN puts the magnetic metals Cr, Fe and Co too low in energy beside many of their compounds, so one that has been made can seem unstable, most of all where that element is among its competing phases."], "values": {"filled_shells": {"Ti 3d": {"electrons_per_atom": 2.9, "centre_eV": -1.8, "lower_mark_eV": -3.6, "upper_mark_eV": -0.4}, "Co 3d": {"electrons_per_atom": 7.9, "centre_eV": -2.26, "lower_mark_eV": -3.0, "upper_mark_eV": -1.2}, "Ni 3d": {"electrons_per_atom": 8.7, "centre_eV": -2.88, "lower_mark_eV": -3.6, "upper_mark_eV": -1.9}}, "states_at_the_fermi_level_per_eV_per_atom": 0.63, "mean_states_per_eV_per_atom_in_ranges_from_the_fermi_level": {"−1.5 to 0 eV": 0.91, "−0.3 to 0 eV": 0.76, "0 to 0.3 eV": 0.79, "0 to 1.5 eV": 1.27}, "shares_at_the_fermi_level_percent": {"Ti 3d": 72, "Ni 3d": 7, "Co 3d": 6, "the rest": 14}, "states_at_the_fermi_level_per_eV_per_atom_of_its_element": {"Ti 3d": 0.68, "Co 3d": 0.35, "Ni 3d": 0.2}}, "structure": {"cell": {"a": 4.054, "b": 11.648, "c": 5.737}, "sites": [["Ti", "2a", 0, 0, 0], ["Ti", "2b", 0.5, 0, 0.33], ["Ti", "4d", 0, 0.1926, 0.395], ["Ti", "4e", 0.5, 0.1277, 0.7523], ["Co", "2a", 0, 0, 0.57], ["Ni", "4e", 0.5, 0.1783, 0.1375]], "relaxed_in": "r²SCAN", "starting_structure": "a calculated one from the Alexandria database"}, "ground_state": {"method": "r²SCAN", "program": "our DFT code", "energy_above_hull_meV_per_atom": 83, "magnetic_order": "none"}, "notes_on_the_results": {"notes": ["Within 1.5 eV of the Fermi level the density of states, per eV and atom and averaged over about 0.1 eV, is highest (1.71) at +0.80 eV. Within 1.5 eV of the Fermi level it is lowest (0.60) at −1.30 eV."]}, "run_times": {"this_property": ["Our DFT code, r²SCAN single point with density of states (9 atoms, 441 k-points, 2,704-point k-mesh for the density of states): 1.8 min on 16 vCPUs (Intel Xeon)."]}}